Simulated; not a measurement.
{"reaction": "RhCp(cod) + NH3 → Rh(NH2)(cod) + CpH", "what": "Exchange of Cp in (1,5-cyclooctadiene)(cyclopentadienyl)rhodium with NH3, in the gas", "ligands": {"Cp": "cyclopentadienyl", "cod": "1,5-cyclooctadiene", "NH2": "amido"}, "about": "Each species is calculated as one uncharged molecule in vacuum, in its lowest form found, whatever its form in a real solid, liquid or vapour. Molecules are chosen to fill series, and some have never been made.", "series": ["Exchange of Cp in MCp(cod) with NH3, in the gas", "Exchange of X in Rh(cod)X with NH3, in the gas"], "method": {"program": "The DFT code, in Gaussian basis sets, with all electrons and scalar relativity (X2C).", "structures": "Shapes, conformers and spins were searched with the learned potential OrbMol-v2. The lowest few of each spin were then relaxed in PBE0-D3(BJ), which also gave the harmonic vibrations. That used x2c-TZVPPall on C and H, and the energies' basis on other atoms.", "energies": "Single points on those structures, each with a search for lower electronic states, in x2c-TZVPPall (quadruple zeta from K on) with added diffuse functions, and with no counterpoise correction. Open shells are unrestricted, and so is a singlet where that lowers it. Each species has the spin that is lowest in ωB97M-V, which is the main method. ωB97M(2) is a double hybrid. Its second-order term can fail badly for a partly filled d shell, above all in the first row.", "CCSD(T)": "On restricted Hartree–Fock orbitals, in x2c-TZVPPall, plus MP2's change on going to x2c-QZVPPall with added diffuse functions. Hf to Hg instead have cc-pwCVTZ-PP and cc-pwCVQZ-PP, with core potentials. The valence is correlated, with any shells just under it, and the rest is frozen. It isn't extrapolated to a complete basis.", "thermal_terms": "An ideal gas at 1 bar, of rigid rotors with PBE0-D3(BJ)'s unscaled harmonic vibrations. The entropy of modes under about 100 cm⁻¹ is damped by Grimme's formula. Only one conformer counts, so entropies and free energies of floppy molecules are rough. All the methods share these terms, and the spin–orbit shift.", "charges_and_bond_orders": "Intrinsic charges and spin populations come from the DFT code's own form of intrinsic atomic orbitals, and bond orders are Wiberg–Mayer indices in similar orbitals.", "spin_orbit_coupling": "Its shift is that of self-consistent two-component PBE0, in a triple-zeta basis with spin–orbit core potentials on heavy atoms. A light degenerate radical has its first-order lowering instead, and a free F, Cl or Br atom has its hydride's shift plus that lowering (an atom's from the DFT code's built-in PBE atom)."}, "check_against_measurements": "This reaction counts as unchecked, as the check had too few cases like it. On 30 measured exchange enthalpies (nearly all the mean, per ligand, of replacing all of a centre's halides, methyls or hydrides with HF or water), ωB97M-V is off by a mean of 5 kJ/mol (11%), and passes the marks that were set beforehand.", "check_of_the_search": "Of 139 random reactions that were searched again, with 2.5 times the effort and other random starts, 0 of 263 species and 2 of 32 saddles came out over 4 kJ/mol lower. The largest fall in a barrier was 41 kJ/mol (13%). The reaction enthalpies moved by a mean of 0.1 kJ/mol (0.04%). That leaves out 1 whose repeat hadn't ended.", "products_less_reactants": {"enthalpy_at_298_K_kJ_per_mol": {"ωB97M-V": 212.3, "PBE0-D3(BJ)": 206.6, "r²SCAN-D4": 199.4, "ωB97M(2)": 236.7, "CCSD(T)": 219.8}, "agreement": "The 5 values agree on its sign. They span 37 kJ/mol, or 18% of ωB97M-V's.", "its_parts_kJ_per_mol": {"ωB97M-V electronic energy": 217.6, "spin–orbit shift": -0.2, "PBE0-D3(BJ) zero-point energy": -3.0, "heating to 298 K": -2.2}, "PBE0-D3(BJ)_entropy_at_298_K_J_per_mol_K": 35, "ωB97M-V_Gibbs_energy_at_1_bar_kJ_per_mol": {"298 K": 202, "500 K": 194, "700 K": 185}, "D3(BJ)_dispersion's_part_of_PBE0's_value_kJ_per_mol": 13.6}, "barrier": {"path": "One step, in the reactant's spin, in which one molecule of the co-reactant binds to the centre, and passes a hydrogen to the leaving ligand's donor atom. No other mechanism was searched, and one may be faster. Any complex of the two reactants isn't calculated here. Where a Lewis acid meets a base such as NH3 or H2O, the barrier from their complex can be higher by 100 kJ/mol or more.", "search": "It's the lowest found in 24 tries with the learned potential OrbMol-v2, refined in PBE0-D3(BJ). It was followed downhill to both sides in PBE0-D3(BJ) too.", "check_against_measurements": "This kind of step is unchecked, as the check had no such case. A check on 9 measured activation energies (of β-hydride elimination from alkyls of B, Al and Ga, and of the decay of SiH4, Si2H6 and GeH4) missed its marks, as only 5 gave a saddle in PBE0. With ωB97M-V added for such saddles, 9 of the same cases give one, and ωB97M-V is off by a mean of 10 kJ/mol (6.3%), and most on Si2H6, whose saddle lies under its products. Its changes between like molecules are 83% off, and too few are clear for a verdict.", "notes": ["In enthalpy the saddle lies below the separate products, so parting those takes more than this barrier."], "from_the_separate_reactants_to_the_saddle_without_tunnelling": {"enthalpy_at_298_K_kJ_per_mol": {"ωB97M-V": 157.6, "PBE0-D3(BJ)": 145.7, "r²SCAN-D4": 129.7, "ωB97M(2)": 168.5, "CCSD(T)": 160.4}, "agreement": "The 5 values agree on its sign. They span 39 kJ/mol, or 25% of ωB97M-V's.", "its_parts_kJ_per_mol": {"ωB97M-V electronic energy": 164.1, "spin–orbit shift": -0.1, "PBE0-D3(BJ) zero-point energy": -2.7, "heating to 298 K": -3.7}, "PBE0-D3(BJ)_entropy_at_298_K_J_per_mol_K": -154, "ωB97M-V_Gibbs_energy_at_1_bar_kJ_per_mol": {"298 K": 203, "500 K": 235, "700 K": 267}, "D3(BJ)_dispersion's_part_of_PBE0's_value_kJ_per_mol": -12.5}, "saddle_in_PBE0-D3(BJ)": {"imaginary_wavenumber_cm⁻¹": 405, "breaking": [{"bond": "N–H", "length_Å": 1.695, "order": 0.2}, {"bond": "Rh–C", "length_Å": 3.306, "order": 0.0}], "forming": [{"bond": "C–H", "length_Å": 1.179, "order": 0.65}, {"bond": "Rh–N", "length_Å": 2.035, "order": 0.58}], "moving_hydrogen's_intrinsic_charge_e": 0.25, "centre's_intrinsic_charge_e": 0.61, "atoms_Å": "Rh 0.000 0.000 0.000; C 2.957 -1.214 -0.845; C 1.770 -0.943 -1.655; C 0.783 -1.842 -1.311; C 1.340 -2.780 -0.347; C 2.634 -2.455 -0.122; H 3.940 -1.077 -1.288; H 1.704 -0.187 -2.425; H -0.133 -2.008 -1.857; H 0.792 -3.589 0.113; H 3.300 -2.942 0.576; C -2.566 0.934 1.339; C -2.893 -0.393 0.652; C -1.952 -0.714 -0.480; C -1.573 0.162 -1.489; C -2.096 1.574 -1.603; C -1.173 2.579 -0.911; C -0.477 2.001 0.289; C -1.083 1.234 1.302; H -2.901 0.895 2.377; H -3.119 1.756 0.878; H -3.934 -0.408 0.304; H -2.808 -1.199 1.384; H -1.844 -1.778 -0.673; H -1.176 -0.263 -2.406; H -3.103 1.626 -1.185; H -2.195 1.840 -2.657; H -0.400 2.899 -1.614; H -1.726 3.486 -0.633; H 0.443 2.519 0.548; H -0.576 1.216 2.263; N 1.702 0.296 1.076; H 2.812 -0.421 0.015; H 1.793 1.226 1.476; H 1.650 -0.322 1.883"}}, "rates": {"method": "Transition-state theory for this one path, with no tunnelling or recrossing, for a free precursor molecule in 100 Pa of the co-reactant. It's capped where the step or its reverse would outrun the collisions of hard spheres 5 Å across. Where the two bind by over about 90 kJ/mol, most of the precursor can be held as their complex, and reacts more slowly than this. It's the forward rate alone, in the high-pressure limit, so a small molecule at a reactor's pressure can be far slower, and a surface far faster. The rates aren't checked against measurements, and an error of 10 kJ/mol changes one 8-fold at 300 °C. The methods share their entropies, whose error can be tenfold too, and isn't in the spread.", "200 °C": {"log10_of_the_rate_per_s": {"ωB97M-V": -15.5, "PBE0-D3(BJ)": -14.2, "r²SCAN-D4": -13.4, "ωB97M(2)": -17.5, "CCSD(T)": -15.8}, "spread_across_methods_in_powers_of_ten": 4.1, "in_ωB97M-V": {"set_by": "the saddle", "ΔH_kJ_per_mol": 158, "log10_of_the_prefactor_of_exp(−ΔH/RT)_per_s": 1.9}}, "300 °C": {"log10_of_the_rate_per_s": {"ωB97M-V": -12.4, "PBE0-D3(BJ)": -11.3, "r²SCAN-D4": -9.9, "ωB97M(2)": -13.4, "CCSD(T)": -12.7}, "spread_across_methods_in_powers_of_ten": 3.5, "in_ωB97M-V": {"set_by": "the saddle", "ΔH_kJ_per_mol": 159, "log10_of_the_prefactor_of_exp(−ΔH/RT)_per_s": 2.1}}, "400 °C": {"log10_of_the_rate_per_s": {"ωB97M-V": -10.2, "PBE0-D3(BJ)": -9.3, "r²SCAN-D4": -8.1, "ωB97M(2)": -11.1, "CCSD(T)": -10.4}, "spread_across_methods_in_powers_of_ten": 3.0, "in_ωB97M-V": {"set_by": "the saddle", "ΔH_kJ_per_mol": 159, "log10_of_the_prefactor_of_exp(−ΔH/RT)_per_s": 2.2}}}, "species": [{"species": "RhCp(cod)", "name": "(1,5-cyclooctadiene)(cyclopentadienyl)rhodium", "formula": "C13H17Rh", "spin": "singlet", "spins_tried": ["singlet", "triplet"], "starts_relaxed": {"by the learned potential": 54, "by DFT, until clearly higher": 4}, "in_PBE0-D3(BJ)": {"bonds_to_the_centre": [{"ligand": "Cp", "count": 1, "binds": "by 5 of its 5 possible donor atoms", "distances_Å": {"Rh–C": [2.209, 2.234, 2.256, 2.276, 2.283]}, "sum_of_those_bonds'_orders": 1.06, "ligand's_intrinsic_charge_e": -0.4}, {"ligand": "cod", "count": 1, "binds": "by 4 of its 4 possible donor atoms", "distances_Å": {"Rh–C": [2.097, 2.098, 2.104, 2.111]}, "sum_of_those_bonds'_orders": 2.04, "ligand's_intrinsic_charge_e": -0.32}], "angles_degrees": {"Cp–Rh–cod": [179]}, "centre's_charge_e": {"intrinsic": 0.72, "Bader": 0.48}, "dipole_moment_D": 0.09, "highest_filled_level_eV": -5.48, "orbital_gap_eV": 5.19, "zero_point_energy_kJ_per_mol": 702.2, "entropy_at_298_K_J_per_mol_K": 459, "strongest_harmonic_infrared_bands_[cm⁻¹,km/mol]": [[801, 80], [3004, 135], [3061, 102], [3096, 57], [3151, 68]], "atoms_Å": "Rh 0.000 0.000 0.000; C 1.344 -1.582 -0.951; C 0.639 -2.134 0.165; C 1.062 -1.471 1.342; C 1.952 -0.440 0.937; C 2.159 -0.544 -0.475; H 1.249 -1.901 -1.977; H -0.056 -2.958 0.118; H 0.746 -1.686 2.349; H 2.449 0.258 1.593; H 2.807 0.083 -1.068; C -2.108 1.855 1.219; C -2.811 0.530 0.933; C -2.076 -0.290 -0.097; C -1.618 0.205 -1.340; C -1.869 1.627 -1.805; C -0.701 2.545 -1.454; C 0.022 2.086 -0.212; C -0.610 1.745 1.006; H -2.305 2.163 2.247; H -2.507 2.653 0.588; H -3.855 0.690 0.632; H -2.846 -0.058 1.853; H -2.286 -1.355 -0.047; H -1.499 -0.525 -2.135; H -2.800 1.995 -1.367; H -2.030 1.631 -2.886; H 0.019 2.533 -2.275; H -1.030 3.588 -1.351; H 1.050 2.434 -0.143; H -0.009 1.845 1.905"}}, {"species": "NH3", "name": "ammonia", "formula": "H3N", "smiles": "N", "spin": "singlet"}, {"species": "Rh(NH2)(cod)", "name": "amido(1,5-cyclooctadiene)rhodium", "formula": "C8H14NRh", "spin": "singlet", "spins_tried": ["singlet", "triplet"], "starts_relaxed": {"by the learned potential": 54, "by DFT, until clearly higher": 4}, "in_PBE0-D3(BJ)": {"bonds_to_the_centre": [{"ligand": "NH2", "count": 1, "distances_Å": {"Rh–N": 1.947}, "bond_order": 0.73, "relaxed_force_constant_N_per_m": 271, "ligand's_intrinsic_charge_e": -0.43}, {"ligand": "cod", "count": 1, "binds": "by 4 of its 4 possible donor atoms", "distances_Å": {"Rh–C": [2.034, 2.059, 2.123, 2.145]}, "sum_of_those_bonds'_orders": 2.16, "ligand's_intrinsic_charge_e": -0.2}], "angles_degrees": {"N–Rh–cod": [144]}, "centre's_charge_e": {"intrinsic": 0.63, "Bader": 0.56}, "dipole_moment_D": 1.82, "highest_filled_level_eV": -5.66, "orbital_gap_eV": 4.35, "zero_point_energy_kJ_per_mol": 546.1, "entropy_at_298_K_J_per_mol_K": 413, "strongest_harmonic_infrared_bands_[cm⁻¹,km/mol]": [[578, 49], [594, 61], [3017, 90], [3065, 73], [3102, 61]], "atoms_Å": "Rh 0.000 0.000 0.000; N -0.727 -1.490 1.021; H -0.201 -2.337 1.211; H -1.138 -1.213 1.909; C 2.021 -0.862 -1.938; C 1.608 0.500 -2.515; C 0.404 1.082 -1.808; C 0.511 1.935 -0.710; C 1.799 2.412 -0.088; C 2.751 1.256 0.222; C 1.993 -0.023 0.518; C 1.705 -1.003 -0.473; H 3.087 -1.049 -2.119; H 1.480 -1.653 -2.463; H 1.387 0.387 -3.578; H 2.439 1.206 -2.455; H -0.520 1.109 -2.379; H -0.358 2.559 -0.495; H 1.543 2.920 0.845; H 2.289 3.163 -0.719; H 3.438 1.085 -0.610; H 3.376 1.515 1.079; H 2.080 -0.389 1.538; H 1.625 -2.033 -0.133"}}, {"species": "CpH", "name": "cyclopentadiene", "formula": "C5H6", "smiles": "C1=CCC=C1", "spin": "singlet"}], "run_times": ["search over shapes, conformers and spins, with the learned potential OrbMol-v2, 4 runs (4 to 31 atoms): 11 to 256 s each on 4 vCPUs (AMD EPYC, Intel Xeon).", "PBE0-D3(BJ) relaxations and vibrations, in the DFT code (31 atoms): 499 s on 16 vCPUs (AMD EPYC).", "single points in four functionals, with PBE0's charges and bond orders, in the DFT code, 2 runs (31 to 35 atoms): 318 to 353 s each on 16 vCPUs (AMD EPYC).", "PBE0-D3(BJ) relaxations and vibrations, in the DFT code, 2 runs (4 to 11 atoms): 7 to 23 s each on 4 vCPUs (AMD EPYC).", "single points in four functionals, with PBE0's charges and bond orders, in the DFT code, 2 runs (4 to 11 atoms): 15 to 40 s each on 4 vCPUs (AMD EPYC).", "PBE0-D3(BJ) relaxations and vibrations, in the DFT code (24 atoms): 799 s on 8 vCPUs (AMD EPYC).", "single points in four functionals, with PBE0's charges and bond orders, in the DFT code (24 atoms): 567 s on 8 vCPUs (AMD EPYC).", "PBE0 single points without and with spin–orbit coupling, in the DFT code, 2 runs (31 to 35 atoms): 21 to 26 s each on 16 vCPUs (AMD EPYC).", "CCSD(T) in a triple-zeta basis, and MP2 in a quadruple-zeta one, in the DFT code, 3 runs (24 to 35 atoms): 32 to 171 s each on one H200.", "PBE0 single points without and with spin–orbit coupling, in the DFT code, 2 runs (4 to 11 atoms): 3 to 6 s each on 4 vCPUs (AMD EPYC).", "CCSD(T) in a triple-zeta basis, and MP2 in a quadruple-zeta one, in the DFT code (4 atoms): 3 s on 4 vCPUs (AMD EPYC).", "PBE0 single points without and with spin–orbit coupling, in the DFT code (24 atoms): 44 s on 8 vCPUs (AMD EPYC).", "CCSD(T) in a triple-zeta basis, and MP2 in a quadruple-zeta one, in the DFT code (11 atoms): 24 s on 8 vCPUs (AMD EPYC).", "search for the saddle point, with the learned potential OrbMol-v2 (35 atoms): 1,190 s on 4 vCPUs (AMD EPYC).", "PBE0-D3(BJ) saddle search and vibrations, in the DFT code (35 atoms): 836 s on 16 vCPUs (AMD EPYC)."]}